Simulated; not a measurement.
{"formula": "AgTa4Se6S2", "space_group": "C2/m", "property": "electric field gradients and quadrupole couplings", "method": {"name": "r²SCAN+rVV10", "program": "dft", "known_error": "In our tests on 74 crystals, 83 quadrupole couplings of various elements lay typically 10% from the measured ones, and within 25% four times in five, though small ones can be far off."}, "notes": ["The gradients are for atoms at rest. Vzz is the tensor's principal value of largest size. A coupling is the size of eQVzz/h, for the isotope's tabulated quadrupole moment Q (Stone, IAEA, INDC(NDS)-0833, 2021). A site's number counts its element's sites in the structure's order.", "Spin–orbit coupling is left out, which can move the gradients at and beside Ta. In our tests it moved some heavy elements' by next to nothing, and Bi's in Bi₂Se₃ by over half."], "caution": "Some of these results are doubtful; see the notes after them.", "structure": {"cell": {"a": 27.243, "b": 3.444, "c": 5.969, "beta": 102.45}, "sites": [["Ag", "2a", 0, 0, 0], ["Ta", "4i", 0.1352, 0, 0.1591], ["Ta", "4i", 0.3649, 0, 0.3793], ["Se", "4i", 0.069, 0, 0.4164], ["Se", "4i", 0.3051, 0, 0.9716], ["Se", "4i", 0.4255, 0, 0.0932], ["S", "4i", 0.1922, 0, 0.5323]], "relaxed_in": "r²SCAN+rVV10", "starting_structure": "a calculated one, made by putting other elements into a structure from the Materials Project or the Crystallography Open Database and relaxing it with the learned potential PET-OMat"}, "values": {"sites": {"Ag": {"Vzz_1e21_V_per_m2": -2.96, "asymmetry": 0.01}, "Ta1": {"Vzz_1e21_V_per_m2": 8.32, "asymmetry": 0.81, "isotope": "181Ta", "quadrupole_coupling_size_MHz": 638, "highest_NQR_line_MHz": 127}, "Ta2": {"Vzz_1e21_V_per_m2": 11.7, "asymmetry": 0.98, "isotope": "181Ta", "quadrupole_coupling_size_MHz": 898, "highest_NQR_line_MHz": 172}, "Se1": {"Vzz_1e21_V_per_m2": 5.02, "asymmetry": 0.73}, "Se2": {"Vzz_1e21_V_per_m2": -6.6, "asymmetry": 0.12}, "Se3": {"Vzz_1e21_V_per_m2": -5.46, "asymmetry": 0.17}, "S": {"Vzz_1e21_V_per_m2": -1.79, "asymmetry": 0.22, "Vzz_axis": "at 32° to its shortest bond (to Ta)", "isotope": "33S", "quadrupole_coupling_size_MHz": 3.0, "highest_NQR_line_MHz": 1.51}}}, "ground_state": {"method": "r²SCAN+rVV10", "program": "dft", "energy_above_hull_meV_per_atom": 21, "magnetic_order": "none"}, "notes_on_the_results": {"notes": ["By Löwdin's projections, S's p orbital along the axis of Vzz holds 1.51 electrons, and the two across it 1.46 each on average. These counts move charge from anions to cations, so they compare only between sites with like neighbours, and to about 0.03 electron. In our tests an imbalance of under 0.2 electron followed the gradient poorly.", "At Ag, Ta1, Ta2, Se1, Se2 and Se3, a coarser mesh of k-points may change the gradient by up to a quarter, or by 0.04 × 10²¹ V/m² where it is small.", "Where the asymmetry is near 1, Vzz's sign and axis say little."]}, "run_times": {"this_property": ["r²SCAN+rVV10 single point with electric field gradients, 2 runs (13 atoms): 14 s (405 k-points) and 24 s (720 k-points) on 16 vCPUs (AMD EPYC).", "r²SCAN+rVV10 single point (13 atoms, 405 k-points): 31 s on 16 vCPUs (AMD EPYC).", "Together these used 18 vCPU-minutes."]}}